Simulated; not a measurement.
{"formula": "Ag3ScF6", "space_group": "P6_322", "property": "band gap under pressure", "method": {"name": "r²SCAN, from cells of slightly less and more volume with the shape and atoms relaxed, at 0 K", "program": "dft", "known_error": "In our tests of r²SCAN on nine mostly stiff crystals without moments, the gap's dE/d ln V was on average 1.0 eV from the measured one and its dE/dP 7 meV per GPa, though a soft crystal's error per GPa can be many times that."}, "notes": ["The remaining notes are on the crystal's structure and ground state.", "r²SCAN puts Cu's and Ag's filled d levels too high, so such a compound's gap is typically 1 to 2 eV too narrow, and can close."], "caution": "Some of these results are doubtful; see the notes after them.", "values": {"gap_slope_with_pressure_meV_per_GPa": -19.5, "gap_slope_with_log_volume_eV": 0.92, "least_direct_gap_slope_with_log_volume_eV": null, "hydrostatic_bulk_modulus_GPa": 47.2}, "structure": {"cell": {"a": 5.696, "c": 10.866}, "sites": [["Ag", "2a", 0, 0, 0], ["Ag", "4f", "1/3", "2/3", 0.5541], ["Sc", "2c", "1/3", "2/3", 0.25], ["F", "12i", 0.0649, 0.3748, 0.1363]], "relaxed_in": "r²SCAN", "starting_structure": "a calculated one from the Alexandria database"}, "ground_state": {"method": "r²SCAN", "program": "dft", "energy_above_hull_meV_per_atom": 45, "band_gap_eV": 2.13, "magnetic_order": "none"}, "notes_on_the_results": {"notes": ["With 2% less and more volume (steps of 0.02 in ln V), and the shape and atoms relaxed, the pressure changes by +0.88 and −1.00 GPa, which is a bulk modulus of 47.2 GPa. Each 1% of volume changes a by 0.71% and c by −0.42%.", "The r²SCAN gap changes by −17 meV when squeezed and by +20 meV when stretched, so dE/d ln V is 0.92 eV and dE/dP is −19.5 meV per GPa.", "The least direct gap changes by −10 meV when squeezed and by +18 meV when stretched. Those make no single slope. The squeezed side alone gives a dE/d ln V of 0.50 eV and the stretched side 0.92, and neither counts as a result.", "In this method a strain lowers the structure's energy, so it is mechanically unstable, and these results are for it with its symmetry kept.", "A slope of under 1 eV in the volume is within the method's error, so even its sign is unsure."]}, "run_times": {"this_property": ["r²SCAN relaxation in a fixed cell, 7 runs (20 atoms, 196 k-points): from 17 s (3 steps) to 26 s (2 steps) on 16 vCPUs (AMD EPYC), summing to 2.5 min.", "r²SCAN single point with band energies, 3 runs (20 atoms, 48 k-points, bands at 35 k-points): 9 to 12 s each on 16 vCPUs (AMD EPYC), summing to 31 s.", "Together these used 49 vCPU-minutes."]}}